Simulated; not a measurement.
{"formula": "Pd2Cu2AgAu2", "space_group": "C2/m", "property": "Mössbauer parameters", "of": {"nucleus": "197Au"}, "method": {"name": "r²SCAN", "program": "dft", "known_error": "Those of linear gold(I) were 11 to 38% too small, and those of square-planar gold(III) up to 1.9 mm/s off, most of all where the measured one is near zero."}, "notes": ["Spin–orbit coupling is left out, which can move the gradients at and beside Au. In our tests it moved some heavy elements' by next to nothing, and Bi's in Bi₂Se₃ by over half."], "structure": {"cell": {"a": 8.862, "b": 4.01, "c": 5.951, "beta": 95.24}, "sites": [["Pd", "4i", 0.2926, 0, 0.8392], ["Cu", "4i", 0.1357, 0, 0.4294], ["Ag", "2a", 0, 0, 0], ["Au", "4i", 0.413, 0, 0.2971]], "relaxed_in": "r²SCAN", "starting_structure": "a calculated one from the Alexandria database"}, "values": {"sites": {"Au": {"isomer_shift_mm_per_s": null, "quadrupole_splitting_mm_per_s": -0.62, "Vzz_1e21_V_per_m2": -5.76, "asymmetry": 0.24, "Vzz_axis": "at 78° to its shortest bond (to Cu)"}}}, "ground_state": {"method": "r²SCAN", "program": "dft", "energy_above_hull_meV_per_atom": 37, "magnetic_order": "none"}, "notes_on_the_results": {"notes": ["The parameters are for atoms at rest. Velocities are for the γ ray of 77.3 keV. The splitting has the sign of eQVzz, for the ground level's tabulated quadrupole moment Q of +547 mb (Stone, IAEA, INDC(NDS)-0833, 2021).", "At Au the isomer shift comes out as +1.53 mm/s.", "By Löwdin's projections in the DFT code, Au's d orbitals hold 9.76 electrons, and dxy + dx²−y² − (dxz + dyz)/2 − dz² is +0.01, with z along the axis of Vzz. These counts move charge from anions to cations, so they compare only between sites with like neighbours, and to about 0.03 electron. A positive imbalance makes Vzz more positive, but uneven p orbitals, which aren't counted, often outweigh it.", "The isomer shift is against a source in Pt, from the density at the nucleus by a straight line that is fitted to the measured shifts of 12 sites. It misses those by nearly a fifth of their range, so the shift isn't given as a value."]}, "run_times": {"this_property": ["r²SCAN single point with electric field gradients (7 atoms, 3,840 k-points): 39 s on 16 vCPUs (Intel Xeon).", "r²SCAN single point with electric field gradients on a coarser k-mesh as a check (7 atoms, 1,944 k-points): 37 s on 4 vCPUs (AMD EPYC).", "r²SCAN single point (7 atoms, 972 k-points): 21 s on 16 vCPUs (AMD EPYC).", "Together these used 18 vCPU-minutes."]}}